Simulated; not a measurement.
{"formula": "Zr2V3Ru", "space_group": "P6_3/mmc", "property": "Bader charges", "method": {"name": "r²SCAN, with Bader's analysis of the density", "program": "our DFT code", "known_error": "In our tests on over 100 crystals, our DFT code's and VASP's mean charges of an element differed by 0.01 e in the median, and by about 0.3 e at most, in perchlorates, where our DFT code's match a calculation with all the electrons."}, "notes": ["A Bader charge is not an oxidation state: in a salt it's usually smaller, and in an alloy it also counts how the atoms share the space.", "Our own script averages the atoms' charges, and gives any maximum of the density on a bond between two like atoms of a non-metal or metalloid to those atoms.", "Electrons between the atoms, as in an electride, count as an atom's unless the density has a maximum there.", "The remaining notes are on the crystal's structure and ground state.", "A real form can lie above another if it is made at high pressure or temperature. DFT can also misrank two forms, as r²SCAN puts rutile above anatase, and hcp Co above bcc."], "caution": "The crystal's structure or ground state is in some doubt; see the notes after the results.", "structure": {"cell": {"a": 5.286, "c": 8.177}, "sites": [["Zr", "4f", "1/3", "2/3", 0.0597], ["V", "6h", 0.8314, 0.6628, 0.25], ["Ru", "2a", 0, 0, 0]], "relaxed_in": "r²SCAN", "starting_structure": "a calculated one from the Materials Project"}, "values": {"mean_charges_e": {"Zr": 1.2, "V": -0.06, "Ru": -2.23}, "mean_basin_volumes_Å3": {"Zr": 15.3, "V": 14.9, "Ru": 23.7}}, "ground_state": {"method": "r²SCAN", "program": "our DFT code", "energy_above_hull_meV_per_atom": 11, "magnetic_order": "antiferromagnetic", "kind_of_order_is_decided_in_this_method": false}, "notes_on_the_results": {"notes": ["The remaining notes are on the crystal's structure and ground state.", "The crystal lies 11 meV per atom above another structure of this formula, one built by analogy with a form of Zr₂V₃Fe, in space group R-3m.", "The magnetic order is undecided, since the lowest states are too close to rank with confidence. DFT often gives a metal weak moments that the real one lacks, so this one's may not be real."]}, "run_times": {"this_property": ["Our DFT code, r²SCAN single point with Bader charges (12 atoms, 600 k-points, spin-polarised): 1.8 min on 16 vCPUs (AMD EPYC)."]}}